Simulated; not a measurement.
{"series": "Core levels after adsorption of the disubstituted silanes, SiH2X2, on bare Ru(0001)", "what_changes": "the group X", "about": "These values are gathered from the members' own records, and the series may have further members that aren't given here. A pair of members is compared in the methods that have both. The methods disagree on it if two put it in opposite orders, each by more than any stated margin, and it's otherwise too close to tell if one is within that margin. Signs are counted likewise. A percentage is null where the mean size is within the margin. Agreement between methods doesn't show that they're right.", "quantities": [{"quantity": "Si 2p3/2 binding energy from the Fermi level, in eV", "methods_and_checks": ["Plane-wave PAW DFT in VASP 6.6.1, as the difference of total energies with and without a core hole, corrected on a surface for the hole's periodic images. Each functional takes the same structure, which r²SCAN+rVV10 in our DFT code relaxed, mostly from a learned potential's proposal. Each element's binding energies are tied to one measured line, so the functionals' agreement on their size shows little, and it's their changes between members that test them. The runs have a frozen core, and on our test molecules r²SCAN's 2p shifts of Al, Si, P and S were on average 6 to 7% larger than all-electron PySCF's, by up to 0.6 eV, and some metals' were off by as large a share or more. A small shift whose initial- and final-state parts nearly cancel can be off by a larger one. A member with unlike atoms of an element gives the sort that its note names. Unless the quantity names an element, that atom can be of another element from one member to the next, as the one that binds comes first. Outside metals each face has its own zero, its vacuum level, so a change of binding energy between faces includes that of their potentials, and spectra wouldn't show it as it stands. Members can differ in their site and coverage, and their own records have the known errors."], "members": [{"member": "SiH2(NEt2)2", "note": "2p3/2 of Si in SiH2(NEt2)2, bonded to 2 H and 2 N; its own record has a doubt; its sort is unchecked against measurements", "r²SCAN": 101.14, "RPBE": 101.11, "PBEsol": 100.97}, {"member": "SiH2(NHtBu)2", "note": "2p3/2 of Si in SiH2(NHtBu)2, bonded to 2 H and 2 N; its sort is unchecked against measurements", "r²SCAN": 101.08, "RPBE": 101.06, "PBEsol": 100.89}], "agreement": {"margin": 0.1, "all methods": {"on_each_member's_sign": {"agree": 2, "disagree": 0}, "on_each_pair's_order": {"agree": 0, "disagree": 0, "too_close_to_tell": 1}}, "RPBE against r²SCAN": {"on_each_member's_sign": {"agree": 2, "disagree": 0}, "on_each_pair's_order": {"agree": 0, "disagree": 0, "too_close_to_tell": 1}, "mean_difference": -0.025, "mean_absolute_difference_as_percent_of_the_mean_size": 0.0, "mean_absolute_difference_in_changes_between_members_as_percent_of_their_mean_size": null}, "PBEsol against r²SCAN": {"on_each_member's_sign": {"agree": 2, "disagree": 0}, "on_each_pair's_order": {"agree": 0, "disagree": 0, "too_close_to_tell": 1}, "mean_difference": -0.18, "mean_absolute_difference_as_percent_of_the_mean_size": 0.2, "mean_absolute_difference_in_changes_between_members_as_percent_of_their_mean_size": null}}}, {"quantity": "shift of the named atom's line from the free molecule's, in eV", "methods_and_checks": ["Plane-wave PAW DFT in VASP 6.6.1, as the difference of total energies with and without a core hole, corrected on a surface for the hole's periodic images. Each functional takes the same structure, which r²SCAN+rVV10 in our DFT code relaxed, mostly from a learned potential's proposal. Each element's binding energies are tied to one measured line, so the functionals' agreement on their size shows little, and it's their changes between members that test them. The runs have a frozen core, and on our test molecules r²SCAN's 2p shifts of Al, Si, P and S were on average 6 to 7% larger than all-electron PySCF's, by up to 0.6 eV, and some metals' were off by as large a share or more. A small shift whose initial- and final-state parts nearly cancel can be off by a larger one. A member with unlike atoms of an element gives the sort that its note names. Unless the quantity names an element, that atom can be of another element from one member to the next, as the one that binds comes first. Outside metals each face has its own zero, its vacuum level, so a change of binding energy between faces includes that of their potentials, and spectra wouldn't show it as it stands. Members can differ in their site and coverage, and their own records have the known errors."], "members": [{"member": "SiH2(NEt2)2", "note": "2p3/2 of Si in SiH2(NEt2)2, bonded to 2 H and 2 N; counted from free SiH2(NEt2)2's Si bonded to 2 H and 2 N; its own record has a doubt; its sort is unchecked against measurements", "r²SCAN": 0.07, "RPBE": -0.05, "PBEsol": 0.08}, {"member": "SiH2(NHtBu)2", "note": "2p3/2 of Si in SiH2(NHtBu)2, bonded to 2 H and 2 N; counted from free SiH2(NHtBu)2's Si bonded to 2 H and 2 N; its sort is unchecked against measurements", "r²SCAN": -0.14, "RPBE": -0.24, "PBEsol": -0.15}], "agreement": {"margin": 0.1, "all methods": {"on_each_member's_sign": {"agree": 1, "disagree": 0, "too_close_to_tell": 1}, "on_each_pair's_order": {"agree": 1, "disagree": 0}}, "RPBE against r²SCAN": {"on_each_member's_sign": {"agree": 1, "disagree": 0, "too_close_to_tell": 1}, "on_each_pair's_order": {"agree": 1, "disagree": 0}, "mean_difference": -0.11, "mean_absolute_difference_as_percent_of_the_mean_size": 104.8, "mean_absolute_difference_in_changes_between_members_as_percent_of_their_mean_size": 9.5}, "PBEsol against r²SCAN": {"on_each_member's_sign": {"agree": 1, "disagree": 0, "too_close_to_tell": 1}, "on_each_pair's_order": {"agree": 1, "disagree": 0}, "mean_difference": 0.0, "mean_absolute_difference_as_percent_of_the_mean_size": 9.5, "mean_absolute_difference_in_changes_between_members_as_percent_of_their_mean_size": 9.5}}}, {"quantity": "N 1s binding energy from the Fermi level, in eV", "methods_and_checks": ["Plane-wave PAW DFT in VASP 6.6.1, as the difference of total energies with and without a core hole, corrected on a surface for the hole's periodic images. Each functional takes the same structure, which r²SCAN+rVV10 in our DFT code relaxed, mostly from a learned potential's proposal. Each element's binding energies are tied to one measured line, so the functionals' agreement on their size shows little, and it's their changes between members that test them. The runs have a frozen core, and on our test molecules r²SCAN's 2p shifts of Al, Si, P and S were on average 6 to 7% larger than all-electron PySCF's, by up to 0.6 eV, and some metals' were off by as large a share or more. A small shift whose initial- and final-state parts nearly cancel can be off by a larger one. A member with unlike atoms of an element gives the sort that its note names. Unless the quantity names an element, that atom can be of another element from one member to the next, as the one that binds comes first. Outside metals each face has its own zero, its vacuum level, so a change of binding energy between faces includes that of their potentials, and spectra wouldn't show it as it stands. Members can differ in their site and coverage, and their own records have the known errors."], "members": [{"member": "SiH2(NEt2)2", "note": "1s of N in SiH2(NEt2)2, bonded to 2 C and Si; its sort is unchecked against measurements", "r²SCAN": 398.34, "RPBE": 398.35, "PBEsol": 398.38}, {"member": "SiH2(NHtBu)2", "note": "1s of N in SiH2(NHtBu)2, bonded to H, C and Si; its sort is unchecked against measurements", "r²SCAN": 398.07, "RPBE": 398.08, "PBEsol": 398.04}], "agreement": {"margin": 0.1, "all methods": {"on_each_member's_sign": {"agree": 2, "disagree": 0}, "on_each_pair's_order": {"agree": 1, "disagree": 0}}, "RPBE against r²SCAN": {"on_each_member's_sign": {"agree": 2, "disagree": 0}, "on_each_pair's_order": {"agree": 1, "disagree": 0}, "mean_difference": 0.01, "mean_absolute_difference_as_percent_of_the_mean_size": 0.0, "mean_absolute_difference_in_changes_between_members_as_percent_of_their_mean_size": 0.0}, "PBEsol against r²SCAN": {"on_each_member's_sign": {"agree": 2, "disagree": 0}, "on_each_pair's_order": {"agree": 1, "disagree": 0}, "mean_difference": 0.005, "mean_absolute_difference_as_percent_of_the_mean_size": 0.0, "mean_absolute_difference_in_changes_between_members_as_percent_of_their_mean_size": 25.9}}}, {"quantity": "C 1s binding energy from the Fermi level, in eV", "methods_and_checks": ["Plane-wave PAW DFT in VASP 6.6.1, as the difference of total energies with and without a core hole, corrected on a surface for the hole's periodic images. Each functional takes the same structure, which r²SCAN+rVV10 in our DFT code relaxed, mostly from a learned potential's proposal. Each element's binding energies are tied to one measured line, so the functionals' agreement on their size shows little, and it's their changes between members that test them. The runs have a frozen core, and on our test molecules r²SCAN's 2p shifts of Al, Si, P and S were on average 6 to 7% larger than all-electron PySCF's, by up to 0.6 eV, and some metals' were off by as large a share or more. A small shift whose initial- and final-state parts nearly cancel can be off by a larger one. A member with unlike atoms of an element gives the sort that its note names. Unless the quantity names an element, that atom can be of another element from one member to the next, as the one that binds comes first. Outside metals each face has its own zero, its vacuum level, so a change of binding energy between faces includes that of their potentials, and spectra wouldn't show it as it stands. Members can differ in their site and coverage, and their own records have the known errors."], "members": [{"member": "SiH2(NEt2)2", "note": "1s of C in SiH2(NEt2)2, bonded to 2 H, N and C; its sort is unchecked against measurements", "r²SCAN": 285.15, "RPBE": 285.13, "PBEsol": 285.06}, {"member": "SiH2(NHtBu)2", "note": "1s of C in SiH2(NHtBu)2, bonded to N and 3 C; its sort is unchecked against measurements", "r²SCAN": 285.96, "RPBE": 285.96, "PBEsol": 285.93}], "agreement": {"margin": 0.1, "all methods": {"on_each_member's_sign": {"agree": 2, "disagree": 0}, "on_each_pair's_order": {"agree": 1, "disagree": 0}}, "RPBE against r²SCAN": {"on_each_member's_sign": {"agree": 2, "disagree": 0}, "on_each_pair's_order": {"agree": 1, "disagree": 0}, "mean_difference": -0.01, "mean_absolute_difference_as_percent_of_the_mean_size": 0.0, "mean_absolute_difference_in_changes_between_members_as_percent_of_their_mean_size": 2.5}, "PBEsol against r²SCAN": {"on_each_member's_sign": {"agree": 2, "disagree": 0}, "on_each_pair's_order": {"agree": 1, "disagree": 0}, "mean_difference": -0.06, "mean_absolute_difference_as_percent_of_the_mean_size": 0.0, "mean_absolute_difference_in_changes_between_members_as_percent_of_their_mean_size": 7.4}}}, {"quantity": "shift from the substrate's own line, of a surface atom that the species has changed, in eV", "methods_and_checks": ["Plane-wave PAW DFT in VASP 6.6.1, as the difference of total energies with and without a core hole, corrected on a surface for the hole's periodic images. Each functional takes the same structure, which r²SCAN+rVV10 in our DFT code relaxed, mostly from a learned potential's proposal. Each element's binding energies are tied to one measured line, so the functionals' agreement on their size shows little, and it's their changes between members that test them. The runs have a frozen core, and on our test molecules r²SCAN's 2p shifts of Al, Si, P and S were on average 6 to 7% larger than all-electron PySCF's, by up to 0.6 eV, and some metals' were off by as large a share or more. A small shift whose initial- and final-state parts nearly cancel can be off by a larger one. A member with unlike atoms of an element gives the sort that its note names. Unless the quantity names an element, that atom can be of another element from one member to the next, as the one that binds comes first. Outside metals each face has its own zero, its vacuum level, so a change of binding energy between faces includes that of their potentials, and spectra wouldn't show it as it stands. Members can differ in their site and coverage, and their own records have the known errors."], "members": [{"member": "SiH2(NEt2)2", "note": "3d5/2 of surface Ru bonded to H and 9 Ru; its sort is unchecked against measurements", "r²SCAN": -0.33, "RPBE": -0.34, "PBEsol": -0.3}, {"member": "SiH2(NHtBu)2", "note": "3d5/2 of surface Ru bonded to H and 9 Ru; its sort is unchecked against measurements", "r²SCAN": -0.34, "RPBE": -0.34, "PBEsol": -0.3}], "agreement": {"margin": 0.1, "all methods": {"on_each_member's_sign": {"agree": 2, "disagree": 0}, "on_each_pair's_order": {"agree": 0, "disagree": 0, "too_close_to_tell": 1}}, "RPBE against r²SCAN": {"on_each_member's_sign": {"agree": 2, "disagree": 0}, "on_each_pair's_order": {"agree": 0, "disagree": 0, "too_close_to_tell": 1}, "mean_difference": -0.005, "mean_absolute_difference_as_percent_of_the_mean_size": 1.5, "mean_absolute_difference_in_changes_between_members_as_percent_of_their_mean_size": null}, "PBEsol against r²SCAN": {"on_each_member's_sign": {"agree": 2, "disagree": 0}, "on_each_pair's_order": {"agree": 0, "disagree": 0, "too_close_to_tell": 1}, "mean_difference": 0.035, "mean_absolute_difference_as_percent_of_the_mean_size": 10.4, "mean_absolute_difference_in_changes_between_members_as_percent_of_their_mean_size": null}}}]}